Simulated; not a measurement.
{"material": "amorphous Hf₉₀Si₁₀ oxide", "family": "amorphous high-κ oxides", "design": {"base": "Hf", "second": "Si", "second_percent": 10, "third": null, "third_percent": 0, "fourth": null, "fourth_percent": 0, "nitrogen": 0}, "nominal_atomic_percent": {"Hf": 30.0, "O": 66.67, "Si": 3.33}, "method": "One cell of this glass, which learned potentials quenched from the melt and DFT then relaxed. One cell's values scatter about the glass's. Springs kept the hot anions from pairing. So fast a quench leaves more disorder than a real glass has, and the composition may really crystallise or unmix. VASP then calculated the cells in r²SCAN+rVV10 at one k-point, without spin. A cell counts as relaxed if no force is over 0.15 eV/Å. A learned potential proposes how the ions follow a strain or a field, and directions in which it slides are pinned. That can leave one cell's modulus a fifth too high. The moduli are Voigt's averages, an upper bound. Neighbours are counted within 1.32 times the cation's usual distance to its three nearest anions, and their means are over the cations. The mean bond length averages each kind of bond's median. The formation energy is from the elements' crystals and molecules, whose runs had their own cutoff and k-meshes, with no correction. The electrons' responses are plain r²SCAN's. The spectrum is of independent electrons on a finer mesh, with the empty bands raised by HSE06's shift. Tauc's line is fitted where α is 30,000 to 200,000 per cm, and no gap is given where it ends well below the cells' lowest transitions. The index is at 633 nm, from ε∞ in a finite field, with that spectrum's dispersion.", "check_against_measurements": {"summary": "Against measurements on dense films and bulk glasses of oxides and oxynitrides, this method's mean error, and its root-mean-square error in a change, were: density 1% low and 5% (45 cases); Young's modulus 18% low and 21% (29 cases); index 1% high and 3% (34 cases); dielectric constant κ 3% low and 37% (76 cases); Tauc gap 13% low and 23% (31 cases, and 1 with no value). Over amorphous materials of all sorts, they were 1% high and 2% for 50 bond lengths, and 1% high and 13% for 53 coordination numbers. No formation energy or thermal conductivity was compared.", "properties": {"density": {"bar": "met", "least_change_taken_as_resolved": "12%"}, "Young's modulus": {"bar": "missed, with an error in a change of 21% (23% among films), against a bar of 11% and 64% for predicting no change", "least_change_taken_as_resolved": "26%"}, "refractive index": {"bar": "missed, with an error in a change of 4.1% among films, against a bar of 3.5% and 19% for predicting no change", "least_change_taken_as_resolved": "7%"}, "dielectric constant κ": {"bar": "missed, with an error in a change of 37% (45% among films), against a bar of 15% and 90% for predicting no change", "least_change_taken_as_resolved": "57%"}, "Tauc gap": {"bar": "missed, with an error in a change of 23%, against a bar of 9% and 39% for predicting no change", "least_change_taken_as_resolved": "26%"}, "mean bond length": {"bar": "missed, with an error in a change of 2.7% among films, against a bar of 2% and 22% for predicting no change", "least_change_taken_as_resolved": "4%"}, "mean coordination number": {"bar": "missed, with an error in a change of 13% (15% among films), against a bar of 10% and 69% for predicting no change", "least_change_taken_as_resolved": "17%"}}}, "atoms_in_the_cell": {"Hf": 30, "O": 68, "Si": 4}, "density_g_per_cm3": 8.744, "youngs_modulus_gpa": 151.332, "mean_coordination": 6.176, "mean_bond_length_angstrom": 2.08, "formation_energy_ev_per_atom": -3.642, "static_dielectric_constant": 16.511, "refractive_index": 2.034, "tauc_gap_ev": 5.643, "bulk_modulus_gpa": 139.869, "shear_modulus_gpa": 57.337, "electronic_dielectric_constant": 4.023, "hse06_gap_between_levels_at_gamma_ev": 5.482, "failures": [], "structure_from_the_learned_potential": {"cubic_cell_side_angstrom": 10.772, "positions_angstrom": {"Hf": [[6.583, 6.472, 1.086], [8.792, 4.189, 9.51], [6.125, 4.841, 7.405], [8.667, 1.976, 6.103], [4.725, 6.959, 4.645], [3.198, 3.213, 9.308], [5.367, 10.314, 4.65], [6.935, 4.363, 4.487], [0.978, 3.112, 7.033], [8.106, 9.555, 0.224], [7.627, 10.232, 7.784], [10.419, 9.385, 5.594], [1.891, 6.816, 6.538], [3.856, 4.69, 1.957], [3.784, 3.054, 4.827], [1.205, 2.434, 0.982], [4.646, 1.247, 1.794], [1.484, 5.763, 3.478], [9.419, 5.03, 1.827], [4.336, 0.745, 7.478], [10.651, 0.738, 9.347], [7.779, 1.771, 2.661], [4.087, 6.285, 9.639], [9.649, 5.485, 6.398], [10.498, 10.583, 2.428], [2.584, 9.31, 3.587], [6.827, 1.856, 9.744], [0.27, 2.793, 3.766], [8.212, 7.625, 4.124], [0.867, 5.763, 9.397]], "O": [[4.488, 10.339, 0.73], [4.32, 1.182, 5.517], [4.852, 1.859, 9.087], [1.304, 9.064, 1.974], [3.39, 2.567, 0.65], [8.193, 6.727, 2.322], [6.22, 6.039, 5.619], [8.486, 5.654, 4.672], [0.89, 7.413, 10.534], [5.933, 10.422, 6.653], [1.218, 1.293, 2.666], [3.955, 8.944, 5.073], [4.704, 2.992, 3.061], [6.591, 8.737, 1.434], [10.518, 4.712, 3.507], [1.853, 7.506, 4.519], [3.715, 0.186, 3.293], [10.21, 4.21, 8.056], [9.841, 8.884, 1.03], [7.867, 3.834, 2.733], [1.228, 2.485, 9.683], [6.869, 3.75, 9.003], [2.58, 7.499, 8.635], [8.207, 5.853, 8.129], [1.201, 10.043, 9.169], [3.807, 6.548, 6.366], [4.257, 8.415, 2.61], [10.189, 3.041, 1.718], [2.623, 5.018, 10.392], [8.94, 10.586, 6.222], [10.341, 4.953, 10.689], [1.918, 3.803, 2.505], [10.13, 3.289, 5.623], [0.863, 5.336, 5.658], [9.173, 10.134, 9.257], [0.24, 0.662, 0.554], [8.891, 2.241, 9.927], [5.865, 6.638, 8.565], [0.137, 6.631, 7.762], [6.436, 8.467, 4.456], [8.589, 0.243, 1.563], [6.764, 10.549, 9.679], [2.76, 6.287, 2.037], [7.698, 7.622, 10.175], [7.554, 1.522, 7.715], [5.089, 5.215, 0.398], [7.297, 2.251, 4.649], [9.566, 1.324, 3.796], [1.99, 4.62, 8.004], [9.639, 7.544, 5.684], [4.806, 7.713, 0.112], [0.076, 6.681, 2.147], [1.811, 2.767, 5.156], [2.789, 2.13, 7.564], [3.511, 9.877, 8.05], [6.22, 0.506, 3.058], [5.666, 5.776, 2.922], [3.474, 5.091, 4.177], [7.657, 8.283, 7.546], [1.325, 8.861, 6.841], [7.849, 3.993, 6.425], [9.429, 9.203, 3.749], [6.426, 1.974, 0.956], [0.93, 10.226, 4.352], [4.458, 4.593, 8.531], [5.276, 3.719, 5.916], [10.579, 1.497, 7.44], [7.865, 5.094, 0.359]], "Si": [[0.4, 7.943, 1.163], [4.949, 8.893, 1.228], [7.405, 7.183, 8.645], [2.124, 9.105, 8.285]]}}, "structure_relaxed_by_dft": {"cubic_cell_side_angstrom": 10.757, "positions_angstrom": {"Hf": [[6.575, 6.465, 1.085], [8.778, 4.186, 9.494], [6.116, 4.846, 7.386], [8.654, 1.976, 6.1], [4.725, 6.952, 4.639], [3.207, 3.2, 9.296], [5.362, 10.298, 4.639], [6.919, 4.357, 4.47], [0.982, 3.12, 7.02], [8.097, 9.545, 0.224], [7.616, 10.222, 7.773], [10.401, 9.363, 5.591], [1.902, 6.781, 6.547], [3.852, 4.683, 1.951], [3.773, 3.051, 4.821], [1.186, 2.441, 0.978], [4.642, 1.247, 1.795], [1.484, 5.749, 3.481], [9.408, 5.028, 1.837], [4.332, 0.751, 7.455], [10.62, 0.751, 9.338], [7.775, 1.78, 2.646], [4.08, 6.275, 9.615], [9.634, 5.472, 6.381], [10.482, 10.561, 2.427], [2.574, 9.302, 3.605], [6.81, 1.863, 9.726], [0.264, 2.771, 3.768], [8.194, 7.601, 4.135], [0.858, 5.729, 9.389]], "O": [[4.478, 10.326, 0.725], [4.32, 1.194, 5.497], [4.842, 1.851, 9.075], [1.309, 9.044, 1.981], [3.377, 2.561, 0.644], [8.176, 6.72, 2.325], [6.248, 6.051, 5.603], [8.492, 5.623, 4.644], [0.896, 7.382, 10.521], [5.923, 10.41, 6.637], [1.222, 1.291, 2.66], [3.949, 8.932, 5.075], [4.691, 2.986, 3.056], [6.581, 8.726, 1.431], [10.512, 4.695, 3.506], [1.855, 7.49, 4.53], [3.712, 0.187, 3.289], [10.208, 4.209, 8.054], [9.833, 8.872, 1.023], [7.843, 3.842, 2.714], [1.217, 2.496, 9.655], [6.859, 3.749, 8.991], [2.58, 7.494, 8.619], [8.204, 5.845, 8.122], [1.183, 10.031, 9.158], [3.83, 6.527, 6.371], [4.25, 8.404, 2.618], [10.146, 3.019, 1.737], [2.621, 5.004, 10.366], [8.924, 10.571, 6.212], [10.335, 4.912, 10.697], [1.909, 3.802, 2.498], [10.11, 3.293, 5.617], [0.866, 5.314, 5.652], [9.158, 10.12, 9.24], [0.246, 0.666, 0.552], [8.879, 2.229, 9.908], [5.857, 6.628, 8.557], [0.14, 6.617, 7.754], [6.424, 8.464, 4.436], [8.579, 0.244, 1.557], [6.759, 10.541, 9.666], [2.766, 6.285, 2.033], [7.69, 7.615, 10.161], [7.515, 1.525, 7.699], [5.083, 5.209, 0.397], [7.289, 2.256, 4.635], [9.549, 1.305, 3.792], [2.0, 4.637, 7.972], [9.616, 7.522, 5.689], [4.8, 7.69, 0.117], [0.074, 6.675, 2.156], [1.807, 2.761, 5.147], [2.793, 2.143, 7.54], [3.489, 9.876, 8.021], [6.218, 0.512, 3.048], [5.655, 5.758, 2.931], [3.463, 5.084, 4.176], [7.634, 8.276, 7.524], [1.311, 8.836, 6.83], [7.842, 3.991, 6.425], [9.421, 9.171, 3.749], [6.415, 1.982, 0.955], [0.922, 10.222, 4.356], [4.459, 4.574, 8.519], [5.275, 3.73, 5.893], [10.552, 1.504, 7.423], [7.861, 5.1, 0.352]], "Si": [[0.406, 7.93, 1.161], [4.938, 8.877, 1.228], [7.398, 7.178, 8.632], [2.108, 9.094, 8.271]]}}, "run_times": ["melt and quench on the learned potential PET-MAD-S 1.6 (with VASP's single points, to correct its pressure), 6 runs (99 to 102 atoms): 4,457 to 9,176 s each on 4 vCPUs (AMD EPYC, Intel Xeon).", "r²SCAN+rVV10 relaxation in VASP, 6 runs (99 to 102 atoms): 257 to 559 s each on 16 vCPUs (AMD EPYC, Intel Xeon).", "r²SCAN response to a field in VASP, 4 runs (99 to 102 atoms): 782 to 2,155 s each on 16 vCPUs (AMD EPYC, Intel Xeon).", "r²SCAN+rVV10 force constants in VASP, 4 runs (99 to 102 atoms): 500 to 1,377 s each on 16 vCPUs (AMD EPYC, Intel Xeon).", "r²SCAN+rVV10 elastic constants in VASP, 5 runs (99 to 102 atoms): 797 to 1,768 s each on 16 vCPUs (AMD EPYC, Intel Xeon).", "HSE06 levels in VASP, 4 runs (99 to 102 atoms): 162 to 209 s each on 16 vCPUs (AMD EPYC, Intel Xeon).", "r²SCAN optical spectrum in VASP, 4 runs (99 to 102 atoms): 736 to 993 s each on 16 vCPUs (AMD EPYC).", "r²SCAN+rVV10 elastic constants in VASP, with no result: 864 s on 16 vCPUs (AMD EPYC)."]}